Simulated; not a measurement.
{"formula": "CaCuO2", "space_group": "Pnma", "property": "magnetic ordering temperature, exchange couplings and magnons", "method": {"name": "r²SCAN linear response, with a classical Monte Carlo", "program": "The DFT code and UppASD 6.0.2", "known_error": "On insulators it came within a fifth of the measured ordering temperature for 10 of 16 in our first test, but within a quarter for only 3 of 11 in a second, where it gave 0.5 to 5 times the measured one."}, "notes": ["These values belong to the calculated collinear order, which may well not be the real one, and another order would have others.", "The spins are turned slightly, with all the electrons free to relax, and the energy is mapped on E = −Σ J e·e over pairs of unit vectors, so a positive J favours parallel spins.", "The response is on a k-mesh of 162 points, with 172 empty bands and a smearing of 0.05 eV.", "The response leaves out the U with which the crystal was relaxed.", "The model leaves out anisotropy, which can hold a collinear order against a small gain.", "The Curie–Weiss temperature is much rougher than an ordering temperature, and can have the wrong sign where couplings compete.", "A coupling's neighbours are the number of such pairs that an atom of its first site has, on average.", "With the same couplings, quantum spins S would have mean-field and Curie–Weiss temperatures (S + 1)/S times as large as these classical ones.", "On Cu, r²SCAN's magnons are probably too high, as Sr₂CuO₂Cl₂'s are by over half.", "An element's sites are numbered as they come in the structure.", "The remaining notes are on the crystal's structure and ground state.", "In our tests on ten oxides and oxychlorides of divalent Cu, the gap in r²SCAN with a U missed measured ones by 0.4 eV on average, and was from 1.0 too narrow to 0.4 too wide.", "r²SCAN+U can choose the wrong magnetic order, or give one to a crystal that really has none."], "caution": "Some of these results are doubtful; see the notes after them.", "structure": {"cell": {"a": 5.36, "b": 3.245, "c": 10.543}, "sites": [["Ca", "4c", 0.0801, 0.25, 0.1398], ["Cu", "4c", 0.4383, 0.25, 0.8884], ["O", "4c", 0.1741, 0.25, 0.7625], ["O", "4c", 0.228, 0.25, 0.4983]], "relaxed_in": "r²SCAN+U (U = 3 eV on Cu)", "starting_structure": "a calculated one from the Alexandria database"}, "values": {"neel_temperature_K": null, "mean_field_temperature_K": null, "curie_weiss_temperature_K": -301, "model_keeps_the_order": false, "magnon_bandwidth_meV": null, "mean_spins_with_what_they_induce_μB": {"Cu": 0.72}, "chief_couplings": [{"pair": "Cu–Cu", "distance_Å": 2.93, "neighbours": 2, "spins": "parallel", "J_meV": 3.3}, {"pair": "Cu–Cu", "distance_Å": 3.25, "neighbours": 2, "spins": "parallel", "J_meV": -1.8}, {"pair": "Cu–Cu", "distance_Å": 3.96, "neighbours": 2, "spins": "opposed", "J_meV": -43.9}, {"pair": "Cu–Cu", "distance_Å": 5.36, "neighbours": 2, "spins": "parallel", "J_meV": 4.2}]}, "ground_state": {"method": "r²SCAN+U", "program": "dft", "energy_above_hull_meV_per_atom": 30, "magnetic_order": "antiferromagnetic"}, "notes_on_the_results": {"notes": ["In this calculation it is an insulator. The moment on O2 (0.14 μB) counts as induced, and not as a spin.", "All of one atom's couplings add up to: Cu +99.7 meV. In such a sum each counts as positive where it favours this order. The model fades them out between 7 and 14 Å, and each sum is of the faded ones, though the chief couplings are given whole. In the model, parallel spins lie 89 meV per spin above this order, with the structure held.", "Cooled in UppASD, the model ends in a spiral or canted state, 1.2 meV per spin below this order. That gain is 2.4% of the cooled state's energy. In that state the Cu–Cu pairs at 2.93 Å that are parallel in this order have a mean cosine of +0.42, and the Cu–Cu pairs at 3.25 Å that are parallel in this order have a mean cosine of −0.65.", "In a classical Monte Carlo (UppASD) the cooled state orders at 112 K, against 395 K in mean field. Since that state isn't the collinear order that was calculated, neither of its temperatures is given as a value.", "The remaining notes are on the crystal's structure and ground state.", "Another structure of this formula, one from the Materials Project in space group P4/mmm, lies 18 meV per atom below the crystal.", "In rougher runs, whose k-points may differ, another magnetic order lies only 1.0 meV per Cu above the one that is given, and has a gap in r²SCAN+U that is about 0.3 eV wider."]}, "run_times": {"this_property": ["r²SCAN single point (16 atoms, 80 k-points, spin-polarised, light settings): 38 s on 4 vCPUs (AMD EPYC).", "r²SCAN single point with exchange couplings (16 atoms, 162 k-points, spin-polarised): 7.8 min on 16 vCPUs (AMD EPYC).", "UppASD, classical Heisenberg Monte Carlo temperature scan with the model's ground state (4 spins and 488 couplings per cell, supercells of some thousands of spins): 33 s on 16 vCPUs (Intel Xeon).", "Together these used 2.3 vCPU-hours."]}}